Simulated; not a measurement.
{"formula": "CrPt8Ga2", "space_group": "C2/m", "property": "altermagnetism and spin splitting", "method": {"name": "r²SCAN", "program": "dft", "known_error": "Its classing of a given order agreed with a second analysis for all 137 antiferromagnets in our tests, so it is as sure as the calculated order and structure."}, "notes": ["The values leave out spin–orbit coupling.", "The remaining notes are on the crystal's structure and ground state.", "r²SCAN puts the magnetic metals Cr, Fe and Co too low in energy beside many of their compounds, so one that has been made can seem unstable, most of all where that element is among its competing phases.", "A non-collinear magnetic order, of which none was calculated, may be lower.", "r²SCAN can give a metal moments that are too large, or that the real one lacks, and can choose the wrong order."], "structure": {"cell": {"a": 14.031, "b": 3.979, "c": 6.262, "beta": 109.17}, "sites": [["Cr", "2a", 0, 0, 0], ["Pt", "4i", 0.0973, 0, 0.4602], ["Pt", "4i", 0.1769, 0, 0.9332], ["Pt", "4i", 0.3514, 0, 0.7839], ["Pt", "4i", 0.4562, 0, 0.2686], ["Ga", "4i", 0.2826, 0, 0.3456]], "relaxed_in": "r²SCAN", "starting_structure": "a calculated one from the Alexandria database"}, "values": {"is_altermagnet": false, "largest_spin_moment_within_a_sphere_μB": 3.13}, "ground_state": {"method": "r²SCAN", "program": "dft", "energy_above_hull_meV_per_atom": 83, "magnetic_order": "antiferromagnetic"}, "notes_on_the_results": {"notes": ["In the calculated order, spins are parallel out to 3.98 Å, and opposed in all of the Cr–Cr pairs at 6.26 Å and in none at 7.29 Å. The real crystal's pattern can be another.", "It isn't an altermagnet, since a translation takes one spin's atoms to the other's, which makes the two spins' bands the same at every k-point. None of the orders that were searched is one."]}}